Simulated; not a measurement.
{"formula": "Ca2ZnP2", "space_group": "Cmc2_1", "property": "refractive index and optical absorption", "method": {"name": "r²SCAN by independent particles, moved to HSE06's gap, without excitons, local fields, phonons or spin–orbit coupling", "program": "dft", "known_error": "In our tests on 54 crystals with direct gaps over 1.2 eV, it missed the refractive index measured below the gap by 3% on average, while Abbe numbers were about a quarter too high, and absorption near the edge was often only half the measured."}, "notes": ["The onsets share the error of HSE06's gap. In our tests on 150 semiconductors to which it gave 1 to 4 eV, HSE06 missed the measured gap by 0.3 eV on average, and was up to about 1 eV too narrow in ionic ones.", "Coordinates of k are in the reciprocal axes of the conventional cell.", "The remaining notes are on the crystal's structure and ground state.", "The gap in r²SCAN is typically 20 to 30% too narrow, by our tests."], "caution": "Some of these results are doubtful; see the notes after them.", "values": {"refractive_index_at_long_wavelengths": 2.87, "electronic_permittivity": 8.22, "refractive_index_at_589_nm": 3.33, "refractive_index_at_589_nm_by_polarisation": {"along a": 3.29, "along b": 3.36, "along c": 3.35}, "birefringence_at_long_wavelengths": 0.019, "birefringence_at_589_nm": 0.076, "abbe_number": null, "onset_of_direct_absorption_at_1_per_μm_eV": 2.14, "onset_above_band_gap_eV": 0.43, "onset_of_direct_absorption_at_10_per_μm_eV": 2.83, "direct_absorption_at_589_nm_per_μm": 0.57, "efficiency_of_an_ideal_solar_cell_0.5_μm_thick_by_direct_absorption_percent": 15.5}, "structure": {"cell": {"a": 4.064, "b": 15.467, "c": 6.993}, "sites": [["Ca", "4a", 0, 0.0326, 0], ["Ca", "4a", 0, 0.2041, 0.333], ["Zn", "4a", 0, 0.4054, 0.1513], ["P", "4a", 0, 0.1695, 0.7367], ["P", "4a", 0, 0.4379, 0.7944]], "relaxed_in": "r²SCAN", "starting_structure": "a calculated one, made by putting other elements into a structure from the Materials Project or the Crystallography Open Database and relaxing it with the learned potential PET-OMat"}, "ground_state": {"method": "r²SCAN", "program": "dft", "energy_above_hull_meV_per_atom": 0, "magnetic_order": "none"}, "notes_on_the_results": {"notes": ["Every transition is moved up by 0.41 eV, which makes the least direct gap 2.00 eV, as in HSE06. The band gap in HSE06 is 1.71 eV, and without phonons nothing is absorbed between the two.", "The transition across r²SCAN's least direct gap, at a point near k = (0, 0.5, 0), is weak: its Kane energy 2|p|²/m is 0.02 eV, as a mean over polarisations (0.07 along a, 0.00 along b and 0.00 along c). The first transition at that point whose mean Kane energy is 1 eV or more lies 1.04 eV higher.", "The polarisations' onsets lie close together: their spread, from where one reaches 1 per μm to where all do, is 0.04 eV.", "Up to 9 eV, the mean ε₂, smoothed, has peaks of 14 at 3.7 eV and 15 at 4.4 eV.", "Light of 589 nm lies above the direct gap, so the index there is the real part of a complex one, which we haven't tested and which can change fast with the wavelength. The mean index rises by 0.3870 from 656 to 486 nm, for an Abbe number of 6.0, which doesn't count, since the crystal absorbs at or near those wavelengths.", "Sunlight (AM1.5G) offers 22.3 mA/cm² above the band gap of 1.71 eV, of which a film 500 nm thick on a mirror, with no reflection at its front, absorbs 12.1 by direct transitions. With only the radiative loss of a perfect absorber with that gap, a film's efficiency would be 15.5%."]}, "run_times": {"this_property": ["HSE06 single point with band energies (10 atoms, 80 k-points, bands at 2 k-points): 38 s on 16 vCPUs (AMD EPYC).", "r²SCAN single point with independent-particle optics, 2 runs (10 atoms, 80 k-points): 18 s (1 k-point for the optics, 38 empty bands) and 2.7 min (62 empty bands) on 4 vCPUs (AMD EPYC).", "Together these used 22 vCPU-minutes."]}}